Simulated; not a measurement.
{"formula": "MgIrO4", "space_group": "P2_1/c", "property": "electric field gradients and quadrupole couplings", "method": {"name": "r²SCAN", "program": "dft", "known_error": "These runs use the DFT code's usual PAW data, as the ground state did."}, "notes": ["The gradients are for atoms at rest. Vzz is the tensor's principal value of largest size. A coupling is the size of eQVzz/h, for the isotope's tabulated quadrupole moment Q (Stone, IAEA, INDC(NDS)-0833, 2021). A site's number counts its element's sites in the structure's order.", "Spin–orbit coupling is left out, which can move the gradients at and beside Ir. In our tests it moved some heavy elements' by next to nothing, and Bi's in Bi₂Se₃ by over half.", "The gradients are those of the magnetic state, whose order, uneven filling of the orbitals or slight distortion can give a site a gradient or an asymmetry that the structure's symmetry forbids. Where it makes a site's atoms differ, the largest is given. An NQR line leaves out the hyperfine field of that order, which would split it.", "The gradient at Ir depends on how its open d shell is filled, which spin–orbit coupling, left out here, can change. In our tests on four salts of Fe with nearly degenerate d orbitals, the splittings were mostly 1.6 to 3 times too large.", "The remaining notes are on the crystal's structure and ground state.", "Without a U, r²SCAN can turn an insulating oxide or halide with moments into a metal.", "The magnetic orders were compared without spin–orbit coupling, which is strong on Ir, and can change which is lowest.", "r²SCAN can give a metal moments that are too large, or that the real one lacks, and can choose the wrong order."], "caution": "Some of these results are doubtful; see the notes after them.", "values": {"sites": {"Mg": {"Vzz_1e21_V_per_m2": -1.16, "asymmetry": 0.79, "isotope": "25Mg", "quadrupole_coupling_size_MHz": 5.58, "highest_NQR_line_MHz": 1.53}, "Ir": {"Vzz_1e21_V_per_m2": -32.2, "asymmetry": 0.07, "Vzz_axis": "towards a neighbouring O", "isotope": "191Ir", "quadrupole_coupling_size_MHz": 636, "highest_NQR_line_MHz": 318}, "O1": {"Vzz_1e21_V_per_m2": 3.98, "asymmetry": 0.26, "isotope": "17O", "quadrupole_coupling_size_MHz": 2.47, "highest_NQR_line_MHz": 0.73}, "O2": {"Vzz_1e21_V_per_m2": 10.1, "asymmetry": 0.17, "isotope": "17O", "quadrupole_coupling_size_MHz": 6.24, "highest_NQR_line_MHz": 1.86}}}, "structure": {"cell": {"a": 5.598, "b": 4.62, "c": 5.443, "beta": 112.76}, "sites": [["Mg", "2a", 0, 0, 0], ["Ir", "2d", 0.5, 0, 0.5], ["O", "4e", 0.1793, 0.1867, 0.3731], ["O", "4e", 0.3561, 0.7096, 0.664]], "relaxed_in": "r²SCAN", "starting_structure": "a calculated one from the Open Quantum Materials Database"}, "ground_state": {"method": "r²SCAN", "program": "dft", "energy_above_hull_meV_per_atom": 53, "magnetic_order": "antiferromagnetic"}, "notes_on_the_results": {"notes": ["Among the atoms of Ir, Vzz lies along 2 different directions.", "By Löwdin's projections in the DFT code, Ir's d orbitals hold 6.59 electrons, and dxy + dx²−y² − (dxz + dyz)/2 − dz² is +0.04, with z along the axis of Vzz. These counts move charge from anions to cations, so they compare only between sites with like neighbours, and to about 0.03 electron. A positive imbalance makes Vzz more positive, but uneven p orbitals, which aren't counted, often outweigh it.", "The gradient at Ir is less sure than the known error says.", "At Mg, O1 and O2, a coarser mesh of k-points may change the gradient by up to a quarter, or by 0.04 × 10²¹ V/m² where it is small."]}, "run_times": {"this_property": ["r²SCAN single point with electric field gradients (24 atoms, 720 k-points, spin-polarised): 83 s on 16 vCPUs (Intel Xeon).", "r²SCAN single point with electric field gradients on a coarser k-mesh as a check (24 atoms, 360 k-points, spin-polarised): 66 s on 16 vCPUs (Intel Xeon).", "r²SCAN single point (24 atoms, 360 k-points, spin-polarised): 60 s on 16 vCPUs (AMD EPYC).", "Together these used 56 vCPU-minutes."]}}